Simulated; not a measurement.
{"formula": "Bi4O4Se3", "space_group": "Amm2", "property": "large polarons", "method": {"name": "r²SCAN, by Fröhlich's model and Feynman's solution of it, from the band masses, the Born charges and the vibrations at Γ", "program": "dft", "known_error": "In our tests on six simple semiconductors and halides, the electrons' coupling lay within 20% of the value that follows from measurements in five (listed by Devreese, arXiv:cond-mat/0004497) and was half of it in CuCl (whose measured phonon we took from memory), and holes, edges of d or f bands and compounds of Pb, Bi or Po weren't tested."}, "notes": ["The values leave out spin–orbit coupling.", "The remaining notes are on the crystal's structure and ground state.", "The ground state's two gaps alone don't show whether spin–orbit coupling has inverted the bands.", "Without spin–orbit coupling, the gap in r²SCAN of a compound of Pb, Bi or Po can be far wider than the real one, as it is in PbTe and Bi₂Te₃.", "With spin–orbit coupling a gap in r²SCAN is usually too narrow, unless the bands are inverted, so it needn't be nearer the real one than the gap without."], "caution": "Some of these results are doubtful; see the notes after them.", "structure": {"cell": {"a": 8.379, "b": 3.923, "c": 13.282}, "sites": [["Bi", "2a", 0, 0, 0], ["Bi", "2b", 0.5, 0, 0.0165], ["Bi", "4c", 0.2324, 0, 0.6879], ["O", "2a", 0, 0, 0.5824], ["O", "2b", 0.5, 0, 0.612], ["O", "4c", 0.2402, 0, 0.0848], ["Se", "2a", 0, 0, 0.2969], ["Se", "4c", 0.3542, 0, 0.3516]], "relaxed_in": "r²SCAN", "starting_structure": "a calculated one, made by putting other elements into a structure from the Materials Project or the Crystallography Open Database and relaxing it with the learned potential PET-OMat"}, "values": {"electron_frohlich_coupling": null, "electron_polaron_binding_meV": null, "electron_polaron_mass_m_e": null, "hole_frohlich_coupling": null, "hole_polaron_binding_meV": null, "hole_polaron_mass_m_e": null, "mean_longitudinal_polar_phonon_meV": null}, "ground_state": {"method": "r²SCAN", "program": "dft", "energy_above_hull_meV_per_atom": 49, "magnetic_order": "none"}, "notes_on_the_results": {"notes": ["A vibration at Γ is imaginary, at 24i cm⁻¹, so the crystal would distort. That vibration's kinetic energy is 56% Bi and 40% Se. The model can't be solved with that vibration. ε∞, which doesn't depend on the vibrations, is 11.07."]}, "run_times": {"this_property": ["r²SCAN DFPT Γ-point phonons, permittivity and Born charges with their ground state (11 atoms, 120 k-points, further k-points of its own for the field's response): 79 s on 16 vCPUs (AMD EPYC).", "r²SCAN DFPT Γ-point phonons with their ground state (11 atoms, 432 k-points): 2.1 min on 16 vCPUs (AMD EPYC).", "r²SCAN single point with band energies, 5 runs (11 atoms, 120 k-points): from 10 s (bands at 4 k-points) to 39 s (bands at 56 k-points) on 4 vCPUs (AMD EPYC), summing to 2.0 min.", "Together these used 62 vCPU-minutes."]}}